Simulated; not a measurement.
{"title": "Pt dissolved in Ti₂N", "series": ["Guests in Ti₂N, between the sites", "Guests in Ti₂N, on the N site", "Guests in Ti₂N, on the Ti site", "Pt in conducting nitrides, between the sites", "Pt in conducting nitrides, on a metal's site", "Pt in conducting nitrides, on a non-metal's site"], "method": "Plane-wave PAW DFT in our DFT code, in a neutral periodic cell of the ideal crystal, of fixed size, at 0 K, with no zero-point energy or spin–orbit coupling. The learned potential PET-MAD-S 1.6 proposed starting structures, and gives none of the values. r²SCAN relaxed them with quicker settings: a 2×2×2 k-mesh, a smearing of 0.2 eV, coarser grids, larger cores for a host's late metals, and plane waves that fade out around 390 eV. r²SCAN's energies are single points at those structures, on a 6×6×6 mesh (interpolated from a coarser one) with that cutoff at 570 eV and a search for lower electronic and magnetic states, and are extrapolated from a smearing of 0.1 eV to none. PBEsol, RPBE and optB86b-vdW gave single points on the coarse mesh, with spin only where r²SCAN has moments and with those structures stretched to each one's own lattice, and take r²SCAN's correction for the mesh.", "definitions": "A solution energy is that of putting one guest atom in the crystal, and is positive where that costs energy. The guest comes from face-centred cubic Pt. A removed host atom goes to a reservoir at either of two limits. Each is where the host meets that pure element (hexagonal close-packed Ti; N₂ gas) or, if that comes first, where the other element's vacancies cost nothing. Each method has its own limits, which are named as in r²SCAN. These are outer bounds, which ignore antisites, the host's other compounds and any that the guest would form. A relaxation volume is by how much the defect would swell the crystal at a fixed shape (which the bulk modulus also assumes), from the cell's pressure. The strain energy is roughly what that swelling would take off the solution energy, and hasn't been taken off. A route's highest saddle includes the making of any vacancy, and so is its activation energy in equilibrium, along its easiest direction. Routes and sites that aren't listed aren't compared, and may be lower.", "known_errors": "These solution energies haven't been checked against measurements. Interstitials' barriers in compounds haven't been checked against measurements. In compounds, activation energies were on average 51% off the measured ones, and 9 of 10 were too high. That misses our mark for the values. In tests, a final mesh 1.6 times as dense moved 9 solution energies by 0.03 eV on average (0.9% of their size, and 0.06 eV at most). Cells of twice the size moved 15 solution energies by 0.05 eV on average (1.4% of their size, and 0.19 eV at most). VASP in our DFT code's place moved 9 solution energies by 0.01 eV on average (0.3% of their size, and 0.03 eV at most).", "host": {"name": "Ti₂N", "structure": "anti-rutile", "space_group": "P4_2/mnm (136)", "r²SCAN lattice constants, Å": [4.935, 4.935, 3.023], "r²SCAN bulk modulus, GPa": 217, "supercell": "96 sites, at least 11.57 Å from their images", "formation energy, eV per atom": {"r²SCAN": -1.47, "PBEsol": -1.47, "RPBE": -1.18, "optB86b-vdW": -1.45}, "r²SCAN chemical potentials, in eV from the pure elements'": {"Ti-rich": {"Ti": 0.0, "N": -4.4}, "N-rich": {"Ti": -2.2, "N": 0.0}}}, "sites": {"on the Ti site": {"solution energy, eV": {"against pure Ti": {"r²SCAN": 2.84, "PBEsol": 2.84, "RPBE": 2.63, "optB86b-vdW": 2.75}, "Ti-rich": {"r²SCAN": 2.84, "PBEsol": 2.84, "RPBE": 2.63, "optB86b-vdW": 2.75}, "N-rich": {"r²SCAN": 0.64, "PBEsol": 0.63, "RPBE": 0.86, "optB86b-vdW": 0.58}}, "agreement": "r²SCAN, PBEsol, RPBE and optB86b-vdW put its value against pure Ti from 2.63 to 2.84 eV, a spread of 7% of r²SCAN's value.", "in r²SCAN": {"guest's nearest atoms' distances, Å": {"N": [2.12, 2.31, 2.32], "Ti": [2.7, 2.71, 2.73, 2.74]}, "guest's moment, μB": 0.0, "relaxation volume, Å³": 1.6, "those distances in the perfect crystal, Å": {"N": [2.07, 2.07, 2.07]}, "guest's distance from the site, Å": 0.47, "largest move of a host atom, Å": 0.12, "strain energy of the fixed cell, eV": 0.0, "atoms around the guest (x y z from it, Å)": "N -1.81 -1.10 0.00; N 0.80 1.49 -1.57; N 0.80 1.49 1.58; Ti -0.75 -2.11 -1.51; Ti -0.75 -2.11 1.52; Ti 2.27 -0.02 -1.52; Ti 2.27 -0.02 1.53; Ti 1.73 2.38 0.00; Ti 1.74 -2.50 0.00; Ti -0.21 0.39 -3.02; Ti -0.21 0.39 3.03; Ti -2.70 -0.04 -1.48; Ti -2.70 -0.04 1.49; Ti -0.72 2.83 -1.51; Ti -0.72 2.83 1.52; N 3.23 -1.06 0.00"}}, "on the N site": {"solution energy, eV": {"against pure N": {"r²SCAN": 6.65, "PBEsol": 6.91, "RPBE": 5.84, "optB86b-vdW": 6.66}, "Ti-rich": {"r²SCAN": 2.25, "PBEsol": 2.49, "RPBE": 2.29, "optB86b-vdW": 2.31}, "N-rich": {"r²SCAN": 6.65, "PBEsol": 6.91, "RPBE": 5.84, "optB86b-vdW": 6.66}}, "agreement": "r²SCAN, PBEsol, RPBE and optB86b-vdW put its value against pure N from 5.84 to 6.91 eV, a spread of 16% of r²SCAN's value.", "in r²SCAN": {"guest's nearest atoms' distances, Å": {"Ti": [2.2, 2.31, 2.31, 2.63]}, "guest's moment, μB": 0.0, "relaxation volume, Å³": 17.0, "those distances in the perfect crystal, Å": {"Ti": [2.07, 2.07, 2.07, 2.07, 2.07, 2.07]}, "guest's distance from the site, Å": 1.32, "largest move of a host atom, Å": 0.74, "strain energy of the fixed cell, eV": 0.17, "atoms around the guest (x y z from it, Å)": "Ti 0.11 -2.20 0.00; Ti 0.42 1.30 -1.86; Ti 0.42 1.30 1.86; Ti -2.15 1.51 0.00; Ti 2.34 -1.02 -1.55; Ti 2.34 -1.02 1.55; Ti 2.74 1.41 0.00; Ti -2.56 -1.06 -1.49; Ti -2.56 -1.06 1.49; N -1.19 2.53 -1.54; N -1.19 2.53 1.54; N -1.16 -2.62 -1.53; N -1.16 -2.62 1.53; Ti -0.13 -1.50 -3.00; Ti -0.13 -1.50 3.00; N 1.34 -0.02 -3.09; N 1.34 -0.03 3.09; Ti -0.17 3.48 0.00"}}, "added, as an interstitial": {"solution energy, eV": {"r²SCAN": 3.6, "PBEsol": 3.71, "RPBE": 3.52, "optB86b-vdW": 3.47}, "agreement": "r²SCAN, PBEsol, RPBE and optB86b-vdW put it from 3.47 to 3.71 eV, a spread of 7% of r²SCAN's value.", "in r²SCAN": {"form": "The guest lies off the sites, 1.93 Å from the nearest.", "guest's nearest atoms' distances, Å": {"Ti": [2.33, 2.33, 2.33, 2.33, 2.83, 2.83, 2.83, 2.83], "N": [2.69, 2.69, 2.69, 2.69]}, "guest's moment, μB": 0.0, "relaxation volume, Å³": 16.7, "atoms around the guest (x y z from it, Å)": "Ti 1.27 1.76 -0.85; Ti 1.76 -1.27 0.84; Ti -1.77 1.27 0.84; Ti -1.27 -1.76 -0.85; N 0.00 2.58 0.75; N 0.00 -2.58 0.75; N 2.58 0.00 -0.75; N -2.58 0.00 -0.75; Ti 0.97 1.44 2.23; Ti -0.97 -1.44 2.23; Ti -1.44 0.97 -2.24; Ti 1.44 -0.97 -2.24; N 2.50 -0.01 2.27; N -2.50 0.01 2.27; N 0.01 2.50 -2.28; N -0.01 -2.50 -2.28", "strain energy of the fixed cell, eV": 0.16}}}, "compared": {"Ti-rich": {"lowest of these sites": {"r²SCAN": "N site", "PBEsol": "N site", "RPBE": "N site", "optB86b-vdW": "N site"}, "each route's highest saddle over the guest on its lowest site, eV": {"as an interstitial": {"r²SCAN": 1.92, "PBEsol": 1.8, "RPBE": 1.79, "optB86b-vdW": 1.71}, "by Ti vacancies": {"r²SCAN": 6.06, "PBEsol": 6.05, "RPBE": 5.31, "optB86b-vdW": 5.93}}, "lowest of these routes": {"r²SCAN": "as an interstitial", "PBEsol": "as an interstitial", "RPBE": "as an interstitial", "optB86b-vdW": "as an interstitial"}}, "N-rich": {"lowest of these sites": {"r²SCAN": "Ti site", "PBEsol": "Ti site", "RPBE": "Ti site", "optB86b-vdW": "Ti site"}, "each route's highest saddle over the guest on its lowest site, eV": {"as an interstitial": {"r²SCAN": 3.53, "PBEsol": 3.66, "RPBE": 3.22, "optB86b-vdW": 3.45}, "by Ti vacancies": {"r²SCAN": 3.27, "PBEsol": 3.49, "RPBE": 3.19, "optB86b-vdW": 3.32}}, "lowest of these routes": {"r²SCAN": "by Ti vacancies", "PBEsol": "by Ti vacancies", "RPBE": "by Ti vacancies", "optB86b-vdW": "by Ti vacancies"}}}, "run_times": ["r²SCAN relaxation of the perfect supercell, in our DFT code (96 atoms): 59 s on 16 vCPUs (AMD EPYC).", "r²SCAN single points at the full cutoff, on the fine mesh with a search for lower electronic states, and on the coarse mesh, in our DFT code, 7 runs (96 to 97 atoms): 586 to 1,812 s each on 16 vCPUs (AMD EPYC, Intel Xeon).", "single points in PBEsol, RPBE, optB86b-vdW, in our DFT code, 4 runs (96 to 97 atoms): 322 to 1,797 s each on 8 vCPUs (Intel Xeon).", "relaxations of a reference crystal or molecule in each functional, in our DFT code, 8 runs (1 to 6 atoms): 7 to 59 s each on 8 vCPUs (AMD EPYC).", "a search for single sites' forms with the learned potential PET-MAD-S 1.6, which only proposes structures, 2 runs (96 atoms): 77 to 85 s each on 4 vCPUs (AMD EPYC).", "r²SCAN relaxations of one site, in our DFT code, 2 runs (96 atoms): 51 to 127 s each on 8 vCPUs (AMD EPYC).", "a search for forms and paths with the learned potential PET-MAD-S 1.6, which only proposes structures (97 atoms): 1,593 s on 8 vCPUs (AMD EPYC).", "a stretch of the search for the lowest path, which is many r²SCAN relaxations and elastic bands, in our DFT code, 3 runs (97 atoms): 2 to 3,391 s each on 16 vCPUs (AMD EPYC, Intel Xeon)."]}